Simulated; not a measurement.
{"formula": "Pa(BH4)3", "space_group": "Fm-3c", "property": "effective masses", "method": {"name": "r²SCAN without spin–orbit coupling or phonons, as the bare bands' conductivity masses, averaged over each edge's carriers at 300 K", "program": "The DFT code and BoltzTraP2 26.3.1", "known_error": "We have no test on magnets or on bands as narrow as its holes', whose masses depend strongly on the functional, and whose real carriers often hop as small polarons."}, "notes": ["The distance to the next band is the least at one k-point, among the states within 0.1 eV of the edge.", "The masses are averaged over magnetic domains.", "A density-of-states mass is that of one band with both spins which would hold as many carriers.", "The moments are held in their order, which a real crystal may have lost at 300 K. Another order, even of nearly the same energy, can halve or double a heavy mass.", "In reality an actinide's 5f bands are much changed by spin–orbit coupling and by correlation, which are left out, so the figures for any edge that is made of them are only a rough guide.", "The remaining notes are on the crystal's structure and ground state.", "Few compounds of Pa have been made, so a missing competing phase is likelier than usual.", "A partly filled 5f shell has several states in r²SCAN, and a calculation can end in one that is up to 0.1 eV per atom above the lowest, with another gap and another ranking of the magnetic orders.", "r²SCAN puts the filled 5f levels of protactinium too high and the empty ones too low, so the real gap may be much wider than r²SCAN's.", "The ground state's two gaps alone don't show whether spin–orbit coupling has inverted the bands.", "With spin–orbit coupling a gap in r²SCAN is usually too narrow, unless the bands are inverted, so it needn't be nearer the real one than the gap without.", "r²SCAN can choose the wrong magnetic order, or give one to a crystal that really has none."], "caution": "Some of these results are doubtful; see the notes after them.", "values": {"electron_mass_mₑ": 1.4, "electron_density_of_states_mass_mₑ": 3.4, "effective_density_of_conduction_states_at_300_K_per_cm3": 1.5e+20, "conduction_bottom_at": "Γ", "distance_to_the_next_conduction_band_of_its_spin_eV": 0.0, "distance_to_the_conduction_bottom_of_the_other_spin_eV": 0.34, "hole_mass_mₑ": 12, "hole_density_of_states_mass_mₑ": 16, "effective_density_of_valence_states_at_300_K_per_cm3": 1.6e+21, "valence_top_at": "X", "distance_to_the_next_valence_band_of_its_spin_eV": 0.0, "distance_to_the_valence_top_of_the_other_spin_eV": "over 3"}, "structure": {"cell": {"a": 11.427}, "sites": [["Pa", "8b", 0, 0, 0], ["B", "24c", 0.25, 0, 0], ["H", "96i", 0, 0.0894, 0.19]], "relaxed_in": "r²SCAN", "starting_structure": "a calculated one from the Alexandria database"}, "ground_state": {"method": "r²SCAN", "program": "dft", "energy_above_hull_meV_per_atom": 26, "magnetic_order": "ferromagnetic", "kind_of_order_is_decided_in_this_method": false}, "notes_on_the_results": {"notes": ["Spin–orbit coupling, which is left out, takes much of r²SCAN's gap, so the real masses may be far from these, and even several times lighter.", "Two bands of one spin meet at the conduction bottom, to within 5 meV.", "Holes, whose edge lies at X: 12.1 mₑ in all directions. Their density-of-states mass, that of one band with both spins which would hold as many carriers as all their valleys do, is 15.7 mₑ. At the edge's own wavevector, the next band of its spin lies 0.01 eV lower. Among the states within 0.1 eV of the edge, that vertical distance falls to zero. The other spin's edge lies about 5.00 eV lower.", "The gap of these bands, 0.32 eV, is well under HSE06's, 1.03, so their edges may be other states than the real ones, or have other shapes.", "The remaining notes are on the crystal's structure and ground state.", "The ground state's moments on protactinium are the spins alone, without the orbital moments that spin–orbit coupling brings. The real moments on protactinium, and their order, may be quite different, or they may vanish.", "A distortion to a lower symmetry shifts atoms by up to 0.02 Å, which is averaged out in the structure that is given."]}, "run_times": {"this_property": ["r²SCAN single point with band energies, 7 runs (32 atoms, 5×5×5 k-mesh, spin-polarised): from 13 s (bands at 18 k-points) to 37 s (bands at 249 k-points) on 16 vCPUs, summing to 2.7 min.", "BoltzTraP2, band interpolation and Boltzmann transport (32 atoms, 11 bands, 603 irreducible k-points): 11 s on 4 vCPUs (Intel Xeon).", "Together these used 44 vCPU-minutes."]}}